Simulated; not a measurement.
{"formula": "Ba(AsF6)(BF4)", "space_group": "Pnma", "property": "orbital make-up of the electronic states", "method": {"name": "r²SCAN, with Löwdin's projections of the states", "program": "our DFT code", "known_error": "In our tests on 61 crystals, our DFT code and VASP agreed within 0.05 eV on a centre and 1 point on a share nine times in ten, but another choice of orbitals often changes a share by 10 to 60% of itself, and typically moves a centre by 0.1 eV, or by 0.3 for an early metal's d and 0.7 for a metal's p."}, "notes": ["Our DFT code projects the states on free atoms' orbitals, made orthogonal by Löwdin's method, and our own script averages over energy, so counts and shares are approximate.", "A shell's centre is the mean energy of the middle 80% of its filled states, over all its element's atoms, and its marks are the means around their 10% and 90% points. Its count includes its share of the bonds, so a formally empty shell has one too.", "What a shell has below the lowest energy that is counted, as in the 2s bands of N, O and F, is left out, so its count can be short.", "Energies are from the valence-band top, and states are counted down to −12 eV, or −17 for Ba 5p and As 4s. A shell may have gaps between its marks, so its centre is a mean and needn't be a level. Weight in a distant band can pull a mark far out, and the centre too.", "The shares of the highest filled and the lowest empty state are means over any states that are degenerate with them. Those within 0.3 eV can differ, since a flatter band nearby can outweigh that state.", "The rest of the states lies in shells that aren't named, such as most elements' outer s, or in no orbital, as between the atoms. Most metals' empty p shells aren't projected on, so their neighbours' counts and shares take in part of that weight.", "The empty d shell of Ba is projected on for the shares, and not for the counts.", "The d shell of Ba is wide enough to take in part of the neighbours' states, so its weight in the filled states can be too high.", "These states are calculated without spin–orbit coupling, which would split Ba 5p.", "The remaining notes are on the crystal's structure and ground state.", "The gap of a halide in r²SCAN is typically 25 to 35% too narrow, by our tests."], "values": {"filled_shells": {"Ba 5p": {"electrons_per_atom": 6.0, "centre_eV": -8.24, "lower_mark_eV": -8.7, "upper_mark_eV": -5.9}, "B 2p": {"electrons_per_atom": 0.8, "centre_eV": -3.99, "lower_mark_eV": -4.2, "upper_mark_eV": -3.1}, "As 4s": {"electrons_per_atom": 0.6, "centre_eV": -8.63, "lower_mark_eV": -9.1, "upper_mark_eV": -7.9}, "As 4p": {"electrons_per_atom": 0.9, "centre_eV": -4.77, "lower_mark_eV": -4.9, "upper_mark_eV": -4.1}, "F 2p": {"electrons_per_atom": 5.6, "centre_eV": -1.86, "lower_mark_eV": -4.9, "upper_mark_eV": -0.3}}, "shares_within_0.3_eV_of_the_valence_band_top_percent": {"F 2p": 99}, "shares_within_0.3_eV_of_the_conduction_band_bottom_percent": {"As 4s": 42, "F 2p": 35, "Ba 5d": 6, "the rest": 17}, "shares_of_the_highest_filled_state_percent": {"F 2p": 100}, "shares_of_the_lowest_empty_state_percent": {"As 4s": 37, "F 2p": 31, "Ba 5d": 3, "the rest": 29}}, "structure": {"cell": {"a": 10.519, "b": 6.346, "c": 11.949}, "sites": [["Ba", "4c", 0.2372, 0.25, 0.1105], ["B", "4c", 0.3602, 0.25, 0.4281], ["As", "4c", 0.4818, 0.25, 0.8009], ["F", "4c", 0.0773, 0.25, 0.815], ["F", "4c", 0.3245, 0.25, 0.3153], ["F", "4c", 0.3864, 0.25, 0.9202], ["F", "4c", 0.4927, 0.25, 0.4353], ["F", "8d", 0.0757, 0.0552, 0.6368], ["F", "8d", 0.115, 0.5555, 0.2427], ["F", "8d", 0.1888, 0.571, 0.9807]], "relaxed_in": "r²SCAN", "starting_structure": "a calculated one from the Materials Project"}, "ground_state": {"method": "r²SCAN", "program": "our DFT code", "energy_above_hull_meV_per_atom": 0, "magnetic_order": "none"}, "notes_on_the_results": {"notes": ["The highest energy at which Ba 5p holds most of the states is −7.59 eV, and the next band begins 1.80 eV above that."]}, "run_times": {"this_property": ["Our DFT code, r²SCAN single point with density of states, 2 runs (52 atoms, 36 k-points, 270-point k-mesh for the density of states): 1.9 to 2.1 min each on 16 vCPUs (AMD EPYC).", "Of these, the runs added for the analysis of the shells (methods run: r²SCAN) used 33 vCPU-minutes.", "Of these, the runs added for the analysis of the band edges (methods run: r²SCAN) used 30 vCPU-minutes.", "A calculation may also rest on runs that weren't added for it."]}}